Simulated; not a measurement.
{"formula": "FeCo3Ga4", "space_group": "P4/mmm", "property": "surface energy and work function", "of": {"face": "(0 0 1)", "terminations": ["half a plane of Ga, with Fe at 1.64 Å beneath it as cut", "half a plane of Ga, with Co at 1.49 Å, Ga at 2.96 Å, Co at 4.43 Å, Ga at 5.91 Å and Co at 7.38 Å beneath it as cut"]}, "method": {"name": "r²SCAN on a slab", "program": "dft", "known_error": "In our r²SCAN tests on four faces of Fe and Ni, work functions were 0.25 to 1.0 eV too low, and Fe's mean surface energy matched measurement; other magnets' are untested."}, "notes": ["The slab was started in the crystal's magnetic order, and no other was tried at the face.", "The surface stress is rough: in our test on one face of a metal, it went from 0.8 to 1.9 N/m with the mesh and the thickness.", "The moments are sizes, for each element's outermost atoms, however deep those lie. Each is within a sphere whose radius is about 0.4 of its atom's shortest bond, so a change in that bond at the face changes the value by that alone.", "The cut leaves half of one plane on each side, and a face that ends in a whole plane can have very different values.", "The cut breaks 25.4 Co–Ga (2.48 Å), 25.4 Fe–Ga (2.57 Å) and 12.7 Ga–Ga (2.81 Å) bonds per nm², for the two new faces together.", "The slab's two sides differ, so its energy and stress are their means, and any pair of numbers is in the order of the terminations.", "The slab is bare and stoichiometric. A learned potential (PET-OMat) chose its cut and starting positions, from which r²SCAN relaxed it, with its middle held. A reconstruction may have been missed, and no other thickness was tried.", "The remaining notes are on the crystal's structure and ground state.", "r²SCAN puts the magnetic metals Cr, Fe and Co too low in energy beside many of their compounds, so one that has been made can seem unstable, most of all where that element is among its competing phases.", "r²SCAN can give a metal moments that are too large, or that the real one lacks, and can choose the wrong order."], "caution": "Some of these results are doubtful; see the notes after them.", "values": {"mean_surface_energy_J_per_m2": 2.0, "work_function_eV": [4.34, 4.54], "mean_tensile_surface_stress_averaged_over_directions_N_per_m": 1.4, "outer_atoms_move_out_from_slab_middle_A": [{"Ga": -0.2}, {"Ga": -0.12}], "moment_within_spheres_of_topmost_atoms_μB": [{"Fe": {"least": 2.35, "greatest": 2.9}, "Co": {"least": 0.62, "greatest": 1}}, {"Fe": {"least": 2.35, "greatest": 2.9}, "Co": 1.19}], "their_moment_within_spheres_in_the_crystal_μB": [{"Fe": 2.37, "Co": 0.8}, {"Fe": 2.37, "Co": 0.8}]}, "structure": {"cell": {"a": 2.806, "c": 12.143}, "sites": [["Fe", "1a", 0, 0, 0], ["Co", "1b", 0, 0, 0.5], ["Co", "2g", 0, 0, 0.2577], ["Ga", "2h", 0.5, 0.5, 0.1349], ["Ga", "2h", 0.5, 0.5, 0.3783]], "relaxed_in": "r²SCAN", "starting_structure": "a calculated one from the Alexandria database", "slab": {"atoms": 32, "thickness_A": 12.1, "surface_cell": {"a": 5.61, "b": 5.61, "gamma": 90.0}}}, "ground_state": {"method": "r²SCAN", "program": "dft", "energy_above_hull_meV_per_atom": 81, "magnetic_order": "ferrimagnetic", "kind_of_order_is_decided_in_this_method": false}, "notes_on_the_results": {"notes": ["Those differ slightly, which adds to the error of any difference between the runs, and can by itself fail a check.", "Another cut of this face gives 2.18 J/m², as the mean of its two sides.", "Another cut of this face gives 2.07 J/m²."]}, "run_times": {"this_property": ["The learned potential PET-OMat, first guess at the structure, which DFT may not use (16 atoms): 9 s on 4 vCPUs (AMD EPYC).", "The learned potential PET-OMat, screening and relaxations of candidate slabs, 3 runs (at most 96 atoms): from 33 s (1 face) to 2.5 min (11 faces) on 16 vCPUs (AMD EPYC), summing to 4.0 min.", "r²SCAN relaxation in a fixed cell, 4 runs (spin-polarised, cell with vacuum): from 1.9 min (32 atoms, 50 k-points, 5 steps) to 11 min (64 atoms, 21 k-points, 12 steps) on 16 vCPUs (AMD EPYC), summing to 18 min.", "r²SCAN single point, 9 runs (spin-polarised): from 43 s (16 atoms, 1,176 k-points) to 4.4 min (64 atoms, 50 k-points, cell with vacuum) on 16 vCPUs (AMD EPYC), summing to 18 min.", "r²SCAN relaxation in a fixed cell, with its SCF unconverged (16 atoms, 100 k-points, spin-polarised, cell with vacuum, 4 steps): 11 min on 16 vCPUs (AMD EPYC).", "r²SCAN relaxation in a fixed cell (16 atoms, 100 k-points, spin-polarised, cell with vacuum, 4 steps): 9.2 min on 16 vCPUs (AMD EPYC).", "r²SCAN single point (16 atoms, 196 k-points, spin-polarised, cell with vacuum): 2.4 min on 16 vCPUs (AMD EPYC).", "Together these used 17 vCPU-hours.", "These runs were for 5 cuts of its faces together."]}}